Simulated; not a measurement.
{"material": "amorphous SiO₂/largely crystalline HfO₂ with an oxide layer of 50% Al and 50% Na", "family": "dipole layers between amorphous silica and largely crystalline hafnia", "design": {"dopant": "Na", "codopant": "Al", "share": 50}, "added_cations_1e14_per_cm2": {"Al": 3.63, "Na": 3.63}, "method": "Learned potentials made this structure. NEP89 quenched the two films, and PET-MAD relaxed them, and then, with every mass set to 25 u, melted the middle of the stack at 5000 K, held it at 3200 K for 4.5 ps, cooled it to 1400 K in 9 ps and then to 100 K, and relaxed it. r²SCAN at 500 eV (PAW, Γ point, dipole correction) then relaxed it for up to 12 steps, towards 0.12 eV/Å. Atoms tagged 0 stayed where the potentials put them, and those tagged 2 moved as one body. The undoped stacks' and crystalline oxides' values were calculated beforehand in the DFT code, with the same PAW files. A threshold shift is the vacuum step of a blank, which is the same stack with a layer of HfO₂, less this stack's.", "check_against_measurements": "This method missed its check: for six elements, differences between mean shifts were 0.32 V off, where 0.25 was allowed and predicting no change gives 0.44. That supports a large change's direction, and not its size. The other quantities are unchecked. Measured with Al alone, in other stacks: +40 mV for each 10¹⁴/cm² (Suarez-Segovia et al., IEEE Electron Device Letters), and +0.12 V for 0.56 nm of its oxide (Zheng et al., IEEE Transactions on Electron Devices, 2022). No measured shift was compared for Na.", "limits": "There is no silicon channel, gate metal or fixed charge, and the layer was put at the interface by hand. The potentials have no explicit long-range electrostatics. PET-MAD's energies favour large dipoles more than r²SCAN's do, so it probably exaggerates differences between layers. The slab's free faces can set its gap. The melt's height is fixed by an assumed volume for each oxide, which the added thickness mostly repeats.", "note": "This is one small glass. Its step scatters from glass to glass by 0.6 to 1.2 V, depending on the layer, so only the mean of many is a prediction. A state's shares are as the DFT code divides it among the atoms, and another division would give other shares.", "zero_of_the_shifts": "The blank only adds HfO₂ to HfO₂, which should shift nothing, yet its vacuum step lies 0.26 ± 0.05 V from that of the stack with no layer, for an unknown cause. So the zero of these shifts is unsure by about that much, and those from the blank were mostly more negative than the measured ones.", "threshold_shift_of_all_cells_V": {"mean": -0.811, "standard_error": 0.077, "cells": 125, "mean_from_the_stack_with_no_layer": -0.545}, "r2SCAN": {"vacuum_step_hafnia_less_silica_eV": -0.295, "slab_gap_eV": 4.087, "highest_filled_state_shares": {"O": 0.94, "Si": 0.0, "Hf": 0.05, "Al": 0.02, "Na": 0.0}, "lowest_empty_state_shares": {"O": 0.45, "Si": 0.02, "Hf": 0.5, "Al": 0.01, "Na": 0.01}, "threshold_shift_V": -0.478, "largest_force_left_eV_per_angstrom": 0.054, "dopants": {"Al": {"effective_coordination_number": 4.07, "oxygen_bond_angstrom": 1.798, "share_of_its_oxygens_on_Si": 0.35, "share_of_its_oxygens_on_Hf": 0.71}, "Na": {"effective_coordination_number": 3.68, "oxygen_bond_angstrom": 2.389, "share_of_its_oxygens_on_Si": 0.71, "share_of_its_oxygens_on_Hf": 0.41}}, "Si_O_Si_bridges": 43, "oxygens_on_one_Si": 10, "O_O_bonds": 0}, "structure_from_the_learned_potentials": {"cell_angstrom": [10.5, 10.5, 28.0], "elements": "O O O O O O Si O O O O Si O Si O O O O O O Si Si O O O Si O O Si Si O O Si O O O Si Si O O O Si O Si O Si O O O O O Si Si Si O O Si Si O Si O Si O Si O O O Si O O O Si O O O Hf O O O Hf Hf Hf O O O Hf Hf O O O O O O O O O O O Hf O O Hf O Hf O Hf O O Hf Hf O O Hf O O Hf Hf Hf O O O O O Hf Hf Hf O O O O O O Hf O O O Hf Hf O O Hf Hf O O Al O O O O O O Na Al Na Na Al O Na Al O", "tags": "1000110101101101010001000110101111010011010010111001100011011011001000101211222212112122121222211111122121122121211221122221211112122112111222121111111111111111", "positions_angstrom": [[0.033, 6.71, 12.53], [0.661, 9.747, 8.047], [6.392, 0.08, 5.783], [7.056, 6.276, 7.672], [9.063, 1.119, 11.593], [6.605, 4.619, 9.735], [3.548, 4.322, 8.294], [2.166, 3.081, 14.744], [1.014, 5.761, 5.425], [2.316, 8.354, 9.708], [4.445, 5.552, 15.334], [2.032, 4.522, 5.724], [5.122, 6.823, 11.265], [7.11, 9.84, 9.685], [0.21, 8.219, 5.93], [8.708, 2.297, 9.377], [8.786, 9.761, 6.772], [3.634, 5.485, 9.443], [6.623, 9.384, 8.197], [3.448, 2.837, 8.942], [7.683, 5.137, 8.603], [3.009, 9.927, 15.668], [4.848, 4.446, 7.325], [6.923, 8.059, 5.847], [3.56, 4.6, 5.072], [10.281, 6.294, 9.405], [4.7, 4.249, 11.45], [0.083, 6.417, 7.836], [1.738, 9.735, 9.284], [8.781, 2.547, 7.797], [6.262, 8.911, 10.679], [2.676, 5.99, 11.956], [9.799, 10.302, 10.961], [3.905, 8.665, 15.172], [0.452, 0.403, 5.669], [0.884, 4.312, 12.86], [10.4, 6.648, 6.226], [6.131, 1.59, 6.35], [0.757, 5.357, 10.32], [7.923, 7.398, 11.9], [1.228, 3.154, 5.275], [1.078, 5.578, 11.904], [7.602, 1.926, 6.909], [0.953, 1.858, 6.236], [10.094, 7.688, 10.206], [5.069, 4.354, 5.718], [8.802, 5.697, 9.606], [6.724, 0.851, 10.099], [7.139, 2.89, 11.583], [2.431, 1.623, 6.845], [10.278, 2.245, 7.29], [0.83, 3.972, 14.488], [7.897, 1.818, 10.685], [3.51, 1.493, 8.037], [5.62, 2.829, 5.398], [5.017, 1.381, 7.503], [6.312, 7.824, 11.908], [6.339, 4.272, 11.339], [8.871, 6.285, 5.74], [3.983, 5.658, 11.035], [0.796, 0.046, 10.435], [7.275, 6.494, 6.081], [6.734, 5.133, 12.652], [9.511, 7.702, 11.722], [2.263, 4.556, 7.336], [8.531, 4.134, 7.665], [8.72, 9.782, 9.828], [10.399, 9.663, 6.602], [6.222, 5.468, 5.326], [3.064, 0.186, 8.846], [9.787, 9.236, 12.217], [7.186, 9.444, 6.662], [9.386, 9.553, 17.123], [4.12, 10.206, 22.916], [4.39, 9.089, 19.11], [9.421, 8.157, 18.763], [9.356, 2.56, 20.914], [7.616, 7.766, 22.87], [7.622, 10.209, 22.919], [5.867, 3.807, 22.498], [5.654, 2.704, 18.657], [7.619, 1.149, 21.394], [7.769, 1.384, 19.128], [7.366, 3.857, 18.607], [4.118, 2.513, 22.866], [6.242, 5.282, 14.59], [4.122, 6.394, 21.393], [9.369, 0.03, 21.105], [2.398, 6.792, 17.206], [4.116, 4.957, 22.924], [9.697, 1.653, 17.158], [2.362, 2.553, 20.913], [0.622, 4.953, 22.928], [9.364, 7.807, 20.913], [5.871, 0.03, 21.101], [9.411, 6.766, 17.231], [7.652, 1.446, 15.827], [5.665, 0.886, 17.702], [2.28, 2.913, 18.874], [4.129, 3.988, 19.103], [0.594, 1.415, 19.267], [5.872, 9.059, 22.491], [5.865, 2.557, 20.91], [4.02, 5.32, 17.419], [7.617, 4.958, 22.928], [9.39, 2.768, 18.826], [3.891, 1.417, 19.303], [0.612, 2.511, 22.869], [9.366, 3.808, 22.503], [6.016, 7.894, 18.74], [5.871, 5.278, 21.109], [2.136, 1.738, 17.224], [7.619, 6.397, 21.398], [4.064, 6.627, 19.2], [6.975, 6.975, 15.15], [2.373, 9.056, 22.491], [0.623, 6.391, 21.396], [7.58, 0.183, 17.328], [9.454, 4.138, 17.188], [2.378, 7.802, 20.906], [7.612, 2.515, 22.871], [4.126, 7.764, 22.864], [9.37, 5.281, 21.116], [2.502, 8.024, 18.797], [4.119, 1.144, 21.391], [0.644, 5.439, 17.498], [0.555, 4.022, 19.096], [7.745, 6.612, 19.234], [10.031, 2.998, 14.659], [0.628, 7.762, 22.863], [0.756, 9.213, 18.797], [2.371, 5.275, 21.106], [9.37, 9.06, 22.496], [7.472, 4.23, 15.705], [0.668, 6.719, 19.206], [0.62, 10.202, 22.922], [7.803, 5.453, 17.452], [0.662, 0.226, 17.417], [2.279, 4.264, 17.295], [2.367, 0.027, 21.102], [0.618, 1.143, 21.396], [2.368, 3.807, 22.499], [2.882, 9.77, 17.364], [5.872, 7.806, 20.906], [5.709, 8.337, 15.13], [3.744, 0.817, 15.34], [5.916, 6.218, 17.483], [5.877, 8.387, 13.327], [7.609, 9.126, 18.951], [0.739, 5.344, 15.357], [4.648, 3.247, 16.801], [2.609, 6.754, 14.748], [8.764, 2.823, 15.855], [0.72, 1.129, 13.87], [4.421, 8.257, 9.25], [3.25, 2.414, 15.956], [6.278, 9.019, 16.71], [9.252, 7.958, 15.28], [4.234, 0.074, 18.228], [1.377, 10.025, 15.455]]}, "structure_after_r2SCAN": {"cell_angstrom": [10.5, 10.5, 28.0], "elements": "O O O O O O Si O O O O Si O Si O O O O O O Si Si O O O Si O O Si Si O O Si O O O Si Si O O O Si O Si O Si O O O O O Si Si Si O O Si Si O Si O Si O Si O O O Si O O O Si O O O Hf O O O Hf Hf Hf O O O Hf Hf O O O O O O O O O O O Hf O O Hf O Hf O Hf O O Hf Hf O O Hf O O Hf Hf Hf O O O O O Hf Hf Hf O O O O O O Hf O O O Hf Hf O O Hf Hf O O Al O O O O O O Na Al Na Na Al O Na Al O", "tags": "1000110101101101010001000110101111010011010010111001100011011011001000101211222212112122121222211111122121122121211221122221211112122112111222121111111111111111", "positions_angstrom": [[0.082, 6.382, 12.521], [0.661, 9.747, 8.047], [6.392, 0.08, 5.783], [7.056, 6.276, 7.672], [9.139, 0.926, 11.538], [6.628, 4.525, 9.684], [3.548, 4.322, 8.294], [2.544, 2.481, 14.316], [1.014, 5.761, 5.425], [2.413, 8.261, 9.517], [4.7, 4.89, 15.041], [2.032, 4.522, 5.724], [5.177, 6.656, 11.412], [7.195, 9.635, 9.685], [0.21, 8.219, 5.93], [8.691, 2.184, 9.349], [8.786, 9.761, 6.772], [3.705, 5.461, 9.456], [6.623, 9.384, 8.197], [3.448, 2.837, 8.942], [7.683, 5.137, 8.603], [3.375, 9.293, 15.339], [4.848, 4.446, 7.325], [6.923, 8.059, 5.847], [3.56, 4.6, 5.072], [10.334, 6.188, 9.391], [4.744, 4.078, 11.392], [0.083, 6.417, 7.836], [1.799, 9.658, 9.233], [8.781, 2.547, 7.797], [6.368, 8.553, 10.508], [2.706, 5.806, 11.934], [9.869, 10.083, 10.969], [4.232, 8.008, 14.87], [0.452, 0.403, 5.669], [1.061, 3.894, 12.583], [10.4, 6.648, 6.226], [6.131, 1.59, 6.35], [0.792, 5.161, 10.223], [8.059, 7.164, 11.833], [1.228, 3.154, 5.275], [1.141, 5.29, 11.816], [7.602, 1.926, 6.909], [0.953, 1.858, 6.236], [10.297, 7.542, 10.258], [5.069, 4.354, 5.718], [8.813, 5.698, 9.592], [6.791, 0.603, 10.176], [7.136, 2.685, 11.503], [2.431, 1.623, 6.845], [10.278, 2.245, 7.29], [1.174, 3.349, 14.154], [7.954, 1.618, 10.668], [3.51, 1.493, 8.037], [5.62, 2.829, 5.398], [5.017, 1.381, 7.503], [6.47, 7.641, 11.859], [6.378, 4.078, 11.259], [8.871, 6.285, 5.74], [4.057, 5.517, 11.065], [0.879, -0.156, 10.478], [7.275, 6.494, 6.081], [6.877, 4.906, 12.53], [9.634, 7.484, 11.736], [2.263, 4.556, 7.336], [8.531, 4.134, 7.665], [8.805, 9.549, 9.824], [10.399, 9.663, 6.602], [6.222, 5.468, 5.326], [3.064, 0.186, 8.846], [9.89, 9.021, 12.237], [7.186, 9.444, 6.662], [9.794, 8.779, 16.77], [4.566, 9.441, 22.562], [4.815, 8.354, 18.79], [9.851, 7.407, 18.424], [9.802, 1.794, 20.561], [8.062, 7.001, 22.517], [8.068, 9.444, 22.565], [6.313, 3.042, 22.145], [6.027, 2.005, 18.326], [8.065, 0.384, 21.04], [8.298, 0.567, 18.814], [7.808, 3.046, 18.352], [4.564, 1.748, 22.512], [6.562, 4.818, 14.487], [4.568, 5.628, 21.039], [9.815, -0.736, 20.751], [2.79, 6.078, 16.903], [4.562, 4.192, 22.57], [10.081, 0.854, 16.81], [2.808, 1.788, 20.56], [1.068, 4.188, 22.574], [9.81, 7.042, 20.559], [6.317, -0.735, 20.748], [9.814, 5.984, 16.934], [8.012, 0.817, 15.539], [6.139, 0.207, 17.417], [2.704, 2.153, 18.514], [4.521, 3.265, 18.78], [1.043, 0.65, 18.909], [6.318, 8.293, 22.137], [6.311, 1.792, 20.557], [4.406, 4.618, 17.084], [8.063, 4.193, 22.574], [9.851, 1.969, 18.491], [4.307, 0.666, 18.93], [1.058, 1.746, 22.515], [9.812, 3.043, 22.149], [6.442, 7.159, 18.366], [6.317, 4.512, 20.755], [2.472, 1.06, 16.815], [8.065, 5.632, 21.045], [4.547, 5.9, 18.809], [7.209, 6.601, 14.7], [2.819, 8.29, 22.137], [1.069, 5.626, 21.042], [8.058, -0.489, 17.026], [9.88, 3.341, 16.874], [2.824, 7.037, 20.553], [8.058, 1.75, 22.517], [4.572, 6.999, 22.51], [9.816, 4.516, 20.762], [2.935, 7.322, 18.472], [4.565, 0.379, 21.037], [1.068, 4.7, 17.196], [0.994, 3.266, 18.761], [8.131, 5.857, 18.91], [10.434, 2.308, 14.324], [1.074, 6.996, 22.509], [1.185, 8.458, 18.431], [2.817, 4.51, 20.752], [9.816, 8.295, 22.142], [7.933, 3.66, 15.368], [1.095, 5.974, 18.881], [1.066, 9.437, 22.568], [8.253, 4.63, 17.24], [1.063, -0.522, 17.057], [2.703, 3.529, 16.934], [2.813, -0.738, 20.748], [1.064, 0.378, 21.042], [2.814, 3.042, 22.145], [3.316, 9.12, 17.032], [6.318, 7.041, 20.553], [6.035, 7.945, 14.853], [4.075, 0.183, 14.949], [6.399, 5.432, 17.012], [6.208, 8.469, 13.174], [8.043, 8.359, 18.608], [1.095, 4.676, 15.085], [5.037, 2.543, 16.46], [2.911, 6.151, 14.515], [9.145, 2.164, 15.503], [1.324, 0.484, 13.525], [4.508, 7.987, 9.162], [3.596, 1.795, 15.583], [6.554, 8.396, 16.501], [9.582, 7.146, 14.97], [4.736, -0.681, 17.876], [1.751, 9.331, 15.124]]}, "run_times": ["melt and quench of 2 cells with the learned potential PET-MAD, 64 runs (160 atoms): 2,497 to 6,176 s each on 4 vCPUs (AMD EPYC, Intel Xeon).", "r²SCAN relaxation, 125 runs (160 atoms): 102 to 936 s each on 16 vCPUs (AMD EPYC, Intel Xeon).", "HSE06 single point, 4 runs (160 atoms): 386 to 855 s each on 16 vCPUs (AMD EPYC, Intel Xeon)."]}